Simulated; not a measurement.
{"formula": "LiCl", "space_group": "Fm-3m", "property": "the elastic constants, and the bulk, shear and Young's moduli", "method": {"name": "small strains, starting from the crystal as relaxed in rVV10", "program": "VASP 6.6.1", "run_in": "rVV10", "as_run": ["VASP strained the relaxed crystal, in rVV10."], "in_general": "The cell is strained slightly along each independent direction, its atoms are relaxed, and the elastic constants are read from the stresses, in the ground state's own method and magnetic order. The moduli are Hill's means for a dense polycrystal at 0 K. They say how a perfect crystal gives at first, and nothing of when it yields or breaks. Our DFT code, VASP or ABINIT gives the forces and stresses, and our own scripts fit the constants to them. Outside our DFT code they also relax the atoms, and they correct VASP's stress for its cutoff."}, "notes": ["VASP strained the relaxed crystal, in rVV10."], "structure": {"cell": {"a": 5.109}, "sites": [["Li", "4a", 0, 0, 0], ["Cl", "4b", 0.5, 0.5, 0.5]], "relaxed_in": "rVV10", "starting_structure": "a measured one from the Crystallography Open Database"}, "values": {"bulk_modulus_in_GPa": 36, "shear_modulus_in_GPa": 23, "Young's_modulus_in_GPa": 57}, "notes_on_the_results": {"notes": ["Elastic constants in GPa (atoms relaxed under strains of about 1%): C₁₁ = 61.2, C₁₂ = 23.8, C₄₄ = 26.1.", "A polycrystal, by Hill's mean: bulk modulus 36.2 GPa, shear modulus 22.8 GPa, Young's modulus 56.6 GPa, Poisson's ratio 0.24."]}, "run_times": {"this_calculation": ["The learned potential PET-OMat, finite-difference Hessian to precondition DFT's relaxation, 2 runs (2 atoms): 1 s each on 4 vCPUs (AMD EPYC).", "VASP, rVV10 relaxation in a fixed cell for the elastic constants, 2 runs (2 atoms, 8×8×8 k-mesh, 1 step): 11 to 12 s each on 16 vCPUs (Intel Xeon).", "Together these used 6.3 vCPU-minutes."]}}